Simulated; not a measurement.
{"formula": "SrIn2SnO6", "space_group": "R-3", "property": "spin–orbit splittings at the band edges", "method": {"name": "r²SCAN with spin–orbit coupling", "program": "dft", "known_error": "In our tests on 11 semiconductors with no atom heavier than tellurium, r²SCAN's split-off energies were typically 5% under the measured ones (in Carrier and Wei, arXiv:cond-mat/0403409), while its gaps are usually too narrow, and its spin splittings have had only one test against measurement (Sakano et al., arXiv:1205.3005)."}, "notes": ["The bands, and so the gap, were made self-consistent with spin–orbit coupling, with no atom moved.", "The crystal has an inversion, which with time reversal keeps every level twofold, so no band's spins are split.", "Coordinates of k are in the reciprocal axes of the conventional cell.", "The remaining notes are on the crystal's structure and ground state.", "The gap in r²SCAN is typically 20 to 30% too narrow, by our tests."], "values": {"r²SCAN_gap_without_the_coupling_eV": 2.93, "r²SCAN_gap_with_the_coupling_eV": 2.93, "valence_top_at": "zone-boundary point k = (0, 0, 1.5)", "conduction_bottom_at": "Γ", "valence_spin_splitting_meV": 0, "valence_spin_splitting_coefficient_α_eV_Å": 0, "conduction_spin_splitting_meV": 0, "conduction_spin_splitting_coefficient_α_eV_Å": 0}, "structure": {"cell": {"a": 5.532, "c": 17.629}, "sites": [["Sr", "3a", 0, 0, 0], ["In", "6c", 0, 0, 0.1859], ["Sn", "3b", 0, 0, 0.5], ["O", "18f", 0.0019, 0.3608, 0.7713]], "relaxed_in": "r²SCAN", "starting_structure": "a calculated one from the Open Quantum Materials Database"}, "ground_state": {"method": "r²SCAN", "program": "dft", "energy_above_hull_meV_per_atom": 68, "magnetic_order": "none"}, "notes_on_the_results": {"notes": ["Without the coupling, neither edge is a threefold level that lies clear of the other bands, so no split-off energy is given."]}, "run_times": {"this_property": ["r²SCAN+SOC single point with band energies (10 atoms, 4×4×4 k-mesh, with a search for the band edges over many further k-points): 8 s on 16 vCPUs (AMD EPYC)."]}}